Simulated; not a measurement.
{"formula": "Ba2PdTiO6", "space_group": "Fm-3m", "property": "elastic stiffness", "method": {"name": "r²SCAN, from the stresses under strains of about 1% with the atoms relaxed, at 0 K", "program": "dft", "known_error": "In our tests of r²SCAN on semiconductors and insulators without moments, the bulk modulus was typically 6% from the measured one (167 crystals), and the shear modulus 4%, mostly too high (57)."}, "notes": ["The constants are the independent ones, in Voigt's notation.", "The first three moduli are a polycrystal's, as Hill's means of Reuss's and Voigt's bounds, and they give the sound speeds and the Debye temperature. The hydrostatic bulk modulus is a single crystal's, in the limit of zero pressure. The minimum conductivity is Cahill's estimate of what vibrations alone would carry in the same solid fully disordered, at high temperature, and isn't the crystal's.", "An elastically stable crystal can still have unstable vibrations."], "caution": "The crystal's structure or ground state is in some doubt; see the notes after the results.", "values": {"bulk_modulus_GPa": 170, "shear_modulus_GPa": 101, "young_modulus_GPa": 253, "poisson_ratio": 0.25, "elastically_stable": true, "elastic_constants_GPa": {"C11": 295, "C12": 108, "C44": 107}, "density_g_per_cm3": 6.8, "hydrostatic_bulk_modulus_GPa": 170, "bulk_modulus_bounds_GPa": [170, 170], "shear_modulus_bounds_GPa": [101, 101], "universal_anisotropy_index": 0.02, "bulk_over_shear_modulus": 1.68, "young_moduli_along_x_y_z_GPa": [237, 237, 237], "linear_compressibilities_along_x_y_z_per_TPa": [1.96, 1.96, 1.96], "longitudinal_sound_speed_km_per_s": 6.7, "transverse_sound_speed_km_per_s": 3.86, "mean_sound_speed_km_per_s": 4.28, "debye_temperature_K": 545, "minimum_lattice_thermal_conductivity_W_per_m_K": 1.5}, "structure": {"cell": {"a": 8.004}, "sites": [["Ba", "8c", 0.25, 0.25, 0.25], ["Pd", "4a", 0, 0, 0], ["Ti", "4b", 0.5, 0.5, 0.5], ["O", "24e", 0.2534, 0, 0]], "relaxed_in": "r²SCAN", "starting_structure": "a calculated one from the Alexandria database"}, "ground_state": {"method": "r²SCAN", "program": "dft", "energy_above_hull_meV_per_atom": 41, "magnetic_order": "none"}, "notes_on_the_results": {"notes": ["The remaining notes are on the crystal's structure and ground state.", "In our tests on compounds of Rh, Ir, Pd, Pt or Au with oxygen or a halogen, so narrow a gap in r²SCAN was typically 45 to 65% narrower than HSE06's, which may itself be too wide."]}, "run_times": {"this_property": ["r²SCAN relaxation in a fixed cell for the elastic constants, 2 runs (10 atoms, 432 k-points, 3 steps): 12 to 13 s each on 16 vCPUs (AMD EPYC)."]}}